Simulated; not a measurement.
{"formula": "CoPt7", "space_group": "Fm-3m", "property": "Bader charges", "method": {"name": "r²SCAN, with Bader's analysis of the density", "program": "our DFT code", "known_error": "In our tests on over 100 crystals, our DFT code's and VASP's mean charges of an element differed by 0.01 e in the median, and by about 0.3 e at most, in perchlorates, where our DFT code's match a calculation with all the electrons."}, "notes": ["Sites are numbered by element in the order of the structure's list, and are given only where an element's atoms differ by 0.05 e or more.", "A Bader charge is not an oxidation state: in a salt it's usually smaller, and in an alloy it also counts how the atoms share the space.", "Our own script averages the atoms' charges, and gives any maximum of the density on a bond between two like atoms of a non-metal or metalloid to those atoms.", "Electrons between the atoms, as in an electride, count as an atom's unless the density has a maximum there.", "The values leave out spin–orbit coupling.", "The remaining notes are on the crystal's structure and ground state.", "r²SCAN puts the magnetic metals Cr, Fe and Co too low in energy beside many of their compounds, so one that has been made can seem unstable, most of all where that element is among its competing phases.", "r²SCAN can give a metal moments that are too large, or that the real one lacks, and can choose the wrong order."], "structure": {"cell": {"a": 7.821}, "sites": [["Co", "4a", 0, 0, 0], ["Pt", "4b", 0.5, 0.5, 0.5], ["Pt", "24d", 0, 0.25, 0.25]], "relaxed_in": "r²SCAN", "starting_structure": "a calculated one from the Alexandria database"}, "values": {"mean_charges_e": {"Co": 0.81, "Pt": -0.12}, "charges_of_unlike_sites_e": {"Pt1": 0.0, "Pt2": -0.14}, "mean_basin_volumes_Å3": {"Co": 10.0, "Pt": 15.7}}, "ground_state": {"method": "r²SCAN", "program": "our DFT code", "energy_above_hull_meV_per_atom": 3, "magnetic_order": "ferromagnetic"}, "run_times": {"this_property": ["Our DFT code, r²SCAN single point with Bader charges (8 atoms, 9×9×9 k-mesh, spin-polarised): 30 s on 4 vCPUs (AMD EPYC)."]}}